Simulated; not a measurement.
{"formula": "MgGa2Ge2", "space_group": "P-3m1", "property": "orbital make-up of the electronic states", "method": {"name": "r²SCAN, with Löwdin's projections of the states", "program": "our DFT code", "known_error": "In our tests on 61 crystals, our DFT code and VASP agreed within 0.05 eV on a centre and 1 point on a share nine times in ten, but another choice of orbitals often changes a share by 10 to 60% of itself, and typically moves a centre by 0.1 eV, or by 0.3 for an early metal's d and 0.7 for a metal's p."}, "notes": ["Our DFT code projects the states on free atoms' orbitals, made orthogonal by Löwdin's method, and our own script averages over energy, so counts and shares are approximate.", "A shell's centre is the mean energy of the middle 80% of its filled states, over all its element's atoms, and its marks are the means around their 10% and 90% points. Its count includes its share of the bonds, so a formally empty shell has one too.", "Energies are from the Fermi level, and states are counted down to −17 eV. A shell may have gaps between its marks, so its centre is a mean and needn't be a level. Weight in a distant band can pull a mark far out, and the centre too.", "Densities of states are of both spins, and are converged to about 5%, except beside narrow peaks and in dips. Those at the Fermi level are averaged over about 0.1 eV, so beside a steep edge they take in its tail.", "The rest of the states lies in shells that aren't named, such as most elements' outer s, or in no orbital, as between the atoms. Most metals' empty p shells aren't projected on, so their neighbours' counts and shares take in part of that weight."], "values": {"filled_shells": {"Ga 4s": {"electrons_per_atom": 1.1, "centre_eV": -6.91, "lower_mark_eV": -11.3, "upper_mark_eV": -2.5}, "Ga 4p": {"electrons_per_atom": 1.9, "centre_eV": -4.99, "lower_mark_eV": -10.3, "upper_mark_eV": -1.4}, "Ge 4s": {"electrons_per_atom": 1.4, "centre_eV": -8.7, "lower_mark_eV": -11.3, "upper_mark_eV": -3.7}, "Ge 4p": {"electrons_per_atom": 3.3, "centre_eV": -3.24, "lower_mark_eV": -7.0, "upper_mark_eV": -1.0}}, "states_at_the_fermi_level_per_eV_per_atom": 0.24, "mean_states_per_eV_per_atom_in_ranges_from_the_fermi_level": {"−1.5 to 0 eV": 0.28, "−0.3 to 0 eV": 0.21, "0 to 0.3 eV": 0.23, "0 to 1.5 eV": 0.32}, "shares_at_the_fermi_level_percent": {"Ge 4p": 45, "Ga 4s": 21, "Ga 4p": 15, "Ge 4s": 7, "the rest": 12}, "states_at_the_fermi_level_per_eV_per_atom_of_its_element": {"Ga 4s": 0.13, "Ga 4p": 0.092, "Ge 4s": 0.045, "Ge 4p": 0.28}}, "structure": {"cell": {"a": 4.089, "c": 6.915}, "sites": [["Mg", "1a", 0, 0, 0], ["Ga", "2d", "1/3", "2/3", 0.3649], ["Ge", "2d", "1/3", "2/3", 0.7604]], "relaxed_in": "r²SCAN", "starting_structure": "a calculated one from the Alexandria database"}, "ground_state": {"method": "r²SCAN", "program": "our DFT code", "energy_above_hull_meV_per_atom": 78, "magnetic_order": "none"}, "notes_on_the_results": {"notes": ["Within 1.5 eV of the Fermi level the density of states, per eV and atom and averaged over about 0.1 eV, is highest (0.62) at the lower end of that range. Within 1.5 eV of the Fermi level it is lowest (0.16) at −0.45 eV."]}, "run_times": {"this_property": ["Our DFT code, r²SCAN single point with density of states (5 atoms, 500 k-points, 3,610-point k-mesh for the density of states): 19 s on 4 vCPUs (AMD EPYC)."]}}